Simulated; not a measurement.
{"formula": "C12H8O3S", "space_group": "P-1", "property": "Bader charges", "method": {"name": "r²SCAN+rVV10, with Bader's analysis of the density", "program": "our DFT code", "known_error": "In our tests on over 100 crystals, our DFT code's and VASP's mean charges of an element differed by 0.01 e in the median, and by about 0.3 e at most, in perchlorates, where our DFT code's match a calculation with all the electrons."}, "notes": ["Sites are numbered by element in the order of the structure's list, and are given only where an element's atoms differ by 0.05 e or more.", "A Bader charge is not an oxidation state: in a salt it's usually smaller, and in an alloy it also counts how the atoms share the space.", "Our own script averages the atoms' charges, and gives any maximum of the density on a bond between two like atoms of a non-metal or metalloid to those atoms.", "The remaining notes are on the crystal's structure and ground state.", "In a crystal of molecules, the gap in r²SCAN+rVV10 was typically 35 to 45% narrower than by G₀W₀ in our tests."], "values": {"mean_charges_e": {"C": 0.04, "H": 0.09, "O": -1.31, "S": 2.68}, "charges_of_unlike_sites_e": {"C1": 0.0, "C2": -0.03, "C3": 0.0, "C4": 0.0, "C5": -0.21, "C6": 0.51, "C7": -0.21, "C8": 0.51, "C9": -0.01, "C10": 0.02, "C11": -0.02, "C12": -0.02, "O1": -1.37, "O2": -1.2, "O3": -1.36}, "mean_basin_volumes_Å3": {"C": 10.3, "H": 6.3, "O": 17.3, "S": 6.6}}, "structure": {"cell": {"a": 7.065, "b": 7.848, "c": 8.849, "alpha": 102.29, "beta": 97.36, "gamma": 94.03}, "sites": [["C", "2i", 0.1357, 0.3817, 0.2417], ["C", "2i", 0.1434, 0.2332, 0.305], ["C", "2i", 0.1758, 0.3731, 0.0917], ["C", "2i", 0.1912, 0.0779, 0.2187], ["C", "2i", 0.2241, 0.2164, 0.0034], ["C", "2i", 0.2331, 0.0692, 0.0677], ["C", "2i", 0.299, 0.9931, 0.7459], ["C", "2i", 0.3055, 0.8735, 0.8417], ["C", "2i", 0.3176, 0.9377, 0.5881], ["C", "2i", 0.3359, 0.7005, 0.7812], ["C", "2i", 0.3444, 0.7652, 0.5272], ["C", "2i", 0.3543, 0.647, 0.6252], ["H", "2i", 0.0938, 0.5021, 0.3077], ["H", "2i", 0.1083, 0.2389, 0.4218], ["H", "2i", 0.1714, 0.4878, 0.0418], ["H", "2i", 0.1936, 0.9592, 0.2627], ["H", "2i", 0.3124, 0.0327, 0.5155], ["H", "2i", 0.3448, 0.6104, 0.8584], ["H", "2i", 0.3604, 0.7234, 0.4049], ["H", "2i", 0.3755, 0.5112, 0.58], ["O", "2i", 0.1114, 0.2642, 0.7231], ["O", "2i", 0.2812, 0.9108, 0.9949], ["O", "2i", 0.4558, 0.3171, 0.8233], ["S", "2i", 0.2746, 0.2145, 0.815]], "relaxed_in": "r²SCAN+rVV10", "starting_structure": "a measured one from the Crystallography Open Database"}, "ground_state": {"method": "r²SCAN+rVV10", "program": "our DFT code", "energy_above_hull_meV_per_atom": 269, "magnetic_order": "none"}, "run_times": {"this_property": ["Our DFT code, r²SCAN+rVV10 single point with Bader charges (48 atoms, 96 k-points): 36 s on 16 vCPUs (AMD EPYC)."]}}